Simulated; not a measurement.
{"formula": "CdSiAsP", "space_group": "Cc", "property": "dielectric response", "method": {"name": "r²SCAN perturbation theory, at 0 K", "program": "dft", "known_error": "In our tests against measurements, in r²SCAN, electronic permittivities of main-group and closed-shell compounds were typically 4% too high (65 crystals), and static ones under 20 were 4% off (85, mostly measured at room temperature)."}, "notes": ["In our tests on crystals that have gaps under 1.5 eV and no Pb or Bi, the electronic permittivity was up to 40% off.", "The indices and the reflectance, at normal incidence, hold well below the gap and above the vibrations, and the polarisability is by Clausius and Mossotti's relation. A single permittivity is a mean over directions, and the single index and the reflectance follow from the mean electronic permittivity. The principal indices are listed lowest first, and the birefringence is their spread.", "Tensors have x along a and y in the plane of a and b, and a Born tensor is that of the atom at its site's listed position, with a row for each direction of the field.", "The listed frequencies are harmonic, at Γ and transverse, with each degenerate set given once. Stability away from Γ wasn't calculated.", "The static permittivity is for a cell that keeps its shape, so it leaves out any part from a piezoelectric strain.", "The remaining notes are on the crystal's structure and ground state.", "The gap in r²SCAN is typically 20 to 30% too narrow, by our tests."], "caution": "Some of these results are doubtful; see the notes after them.", "values": {"static_permittivity": 13.0, "electronic_permittivity": 10.4, "ionic_permittivity": 2.53, "refractive_index": 3.23, "principal_refractive_indices": [3.201, 3.246, 3.25], "birefringence": 0.049, "reflectance_below_the_gap": 0.278, "electronic_polarisability_Å3_per_formula_unit": 16.3, "static_permittivity_tensor": [[13.2, 0, 0], [0, 13.2, 0], [0, 0, 12.5]], "electronic_permittivity_tensor": [[10.5, 0, 0.1], [0, 10.5, 0], [0.1, 0, 10.3]], "born_charges_e": [{"site": "Cd", "mean": 2.1, "tensor": [[2.28, 0, -0.01], [-0.02, 2.27, -0.06], [0, -0.05, 1.74]]}, {"site": "Si", "mean": 2.18, "tensor": [[2.14, -0.16, 0], [0.15, 2.13, 0.07], [0.05, 0, 2.28]]}, {"site": "As", "mean": -1.95, "tensor": [[-2.05, 0.03, -0.23], [0.05, -2.03, 0.18], [-0.16, 0.03, -1.76]]}, {"site": "P", "mean": -2.33, "tensor": [[-2.37, -0.05, 0.24], [-0.05, -2.37, 0.27], [0.11, 0.23, -2.26]]}], "infrared_active_frequencies_cm-1": [59, 60, 83, 94, 130, 136, 189, 192, 193, 201, 269, 273, 282, 285, 300, 377, 386, 419, 435, 447, 470], "permittivity_that_each_adds": [0.02, 0.04, 0.02, 0.12, 0.26, 0.33, 0.16, 0.06, 0.02, 0.19, 0.04, 0.03, 0.0, 0.2, 0.05, 0.22, 0.03, 0.18, 0.0, 0.29, 0.27], "other_optical_frequencies_cm-1": [], "highest_polar_longitudinal_frequency_cm-1": 490}, "structure": {"cell": {"a": 8.217, "b": 8.213, "c": 6.694, "beta": 127.05}, "sites": [["Cd", "4a", 0, 0.1332, 0], ["Si", "4a", 0.0128, 0.38, 0.5], ["As", "4a", 0.1545, 0.1443, 0.7493], ["P", "4a", 0.1121, 0.3991, 0.251]], "relaxed_in": "r²SCAN", "starting_structure": "a calculated one from the Open Quantum Materials Database"}, "ground_state": {"method": "r²SCAN", "program": "dft", "energy_above_hull_meV_per_atom": 3, "magnetic_order": "none"}, "notes_on_the_results": {"notes": ["The k-mesh may be coarse for the vibrations. It wasn't refined further, since a small error in their forces would change the static permittivity by under 4%.", "The least direct gap is only 1.46 eV in r²SCAN, whose gaps are usually too narrow, so the electronic permittivity and the figures that follow from it may be too large. In our tests r²SCAN's ε∞ was 7% above measurement in GaAs, but 29% in Cu₂O, whose band edge has d states.", "Of the 2.53 that the ions add to the mean permittivity, 0.33 comes from the vibration at 136 cm⁻¹ (kinetic energy 40% Cd, 25% Si, 21% P and 15% As), 0.29 from that at 447 cm⁻¹ (57% Si and 41% P) and 0.27 from that at 470 cm⁻¹ (51% P and 49% Si). The lowest vibration that adds 0.1 or more is at 94 cm⁻¹ (44% Cd, 29% As and 20% Si), and adds 0.12. The polar vibrations' mean frequency, weighted by what each adds and taken over inverse squares, is 191 cm⁻¹. That leaves out those under 94 cm⁻¹, which together add only 0.08.", "The lowest optical vibration's kinetic energy is 71% Cd and 21% As, and the highest one's 51% P and 49% Si."]}, "run_times": {"this_property": ["r²SCAN DFPT Γ-point phonons, permittivity and Born charges with their ground state (8 atoms, 128 k-points, further k-points of its own for the field's response): 90 s on 16 vCPUs (AMD EPYC)."]}}